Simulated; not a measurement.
{"series": "Pd adatoms at steps of Ni", "what_changes": "the step", "about": "These values are gathered from the members' own records, and the series may have further members that aren't given here. A pair of members is compared in the methods that have both. The methods disagree on it if two put it in opposite orders, each by more than any stated margin, and it's otherwise too close to tell if one is within that margin. Signs are counted likewise. A percentage is null where the mean size is within the margin. Agreement between methods doesn't show that they're right.", "quantities": [{"quantity": "barrier for hopping along the step's foot, in eV", "methods_and_checks": ["Plane-wave PAW in the DFT code. Sites and paths were searched on a learned potential that was corrected to each member's first method, and were converged in every semilocal one, while any hybrid's values are single points. The steps lie only four to six rows apart, and wider terraces weren't tried. That, the slab's thinness and its k-mesh can each move a small value by a large part of itself. A barrier for hopping is the highest saddle on the lowest route that was found from the adatom's lowest site to a copy of it, less that site's energy. Against 5 measured barriers along steps, r²SCAN+rVV10's median error is 35% (0.27 eV), and against 10 measured Ehrlich–Schwoebel barriers it is 0.15 eV (120% of their mean size), with 0.68 eV the worst. PBEsol's are 39% and 136%, and RPBE's 30% and 98%. Always guessing the median measured value would err by 18% and 0.05 eV (44%), so both miss our marks. It was noticed afterwards that one measured descent probably counts from a trap at the step's brink. Counted so, r²SCAN+rVV10's median error falls to 0.10 eV (85%), which still misses. Real steps have kinks, at which descent can be easier."], "members": [{"member": "a B step (with a triangular microfacet) of Ni(111)", "RPBE": 0.378, "r²SCAN+rVV10": 0.519}, {"member": "a close-packed step of Ni(100)", "RPBE": 0.299, "r²SCAN+rVV10": 0.396}, {"member": "an A step (with a square microfacet) of Ni(111)", "RPBE": 0.336, "r²SCAN+rVV10": 0.459}], "agreement": {"margin": 0.02, "r²SCAN+rVV10 against RPBE": {"on_each_member's_sign": {"agree": 3, "disagree": 0}, "on_each_pair's_order": {"agree": 3, "disagree": 0}, "mean_difference": 0.12, "mean_absolute_difference_as_percent_of_the_mean_size": 35.6, "mean_absolute_difference_in_changes_between_members_as_percent_of_their_mean_size": 55.7}}}, {"quantity": "Ehrlich–Schwoebel barrier, by a hop, in eV", "methods_and_checks": ["Plane-wave PAW in the DFT code. Sites and paths were searched on a learned potential that was corrected to each member's first method, and were converged in every semilocal one, while any hybrid's values are single points. The steps lie only four to six rows apart, and wider terraces weren't tried. That, the slab's thinness and its k-mesh can each move a small value by a large part of itself. An Ehrlich–Schwoebel barrier is the descent's saddle less that of the terrace's hop. Against 5 measured barriers along steps, r²SCAN+rVV10's median error is 35% (0.27 eV), and against 10 measured Ehrlich–Schwoebel barriers it is 0.15 eV (120% of their mean size), with 0.68 eV the worst. PBEsol's are 39% and 136%, and RPBE's 30% and 98%. Always guessing the median measured value would err by 18% and 0.05 eV (44%), so both miss our marks. It was noticed afterwards that one measured descent probably counts from a trap at the step's brink. Counted so, r²SCAN+rVV10's median error falls to 0.10 eV (85%), which still misses. Real steps have kinks, at which descent can be easier."], "members": [{"member": "a B step (with a triangular microfacet) of Ni(111)", "RPBE": 0.539, "r²SCAN+rVV10": 0.719}, {"member": "a close-packed step of Ni(100)", "RPBE": 0.279, "r²SCAN+rVV10": 0.569}, {"member": "an A step (with a square microfacet) of Ni(111)", "RPBE": 0.478, "r²SCAN+rVV10": 0.661}], "agreement": {"margin": 0.02, "r²SCAN+rVV10 against RPBE": {"on_each_member's_sign": {"agree": 3, "disagree": 0}, "on_each_pair's_order": {"agree": 3, "disagree": 0}, "mean_difference": 0.218, "mean_absolute_difference_as_percent_of_the_mean_size": 50.4, "mean_absolute_difference_in_changes_between_members_as_percent_of_their_mean_size": 42.3}}}, {"quantity": "Ehrlich–Schwoebel barrier, by exchange, in eV", "methods_and_checks": ["Plane-wave PAW in the DFT code. Sites and paths were searched on a learned potential that was corrected to each member's first method, and were converged in every semilocal one, while any hybrid's values are single points. The steps lie only four to six rows apart, and wider terraces weren't tried. That, the slab's thinness and its k-mesh can each move a small value by a large part of itself. An Ehrlich–Schwoebel barrier is the descent's saddle less that of the terrace's hop. Against 5 measured barriers along steps, r²SCAN+rVV10's median error is 35% (0.27 eV), and against 10 measured Ehrlich–Schwoebel barriers it is 0.15 eV (120% of their mean size), with 0.68 eV the worst. PBEsol's are 39% and 136%, and RPBE's 30% and 98%. Always guessing the median measured value would err by 18% and 0.05 eV (44%), so both miss our marks. It was noticed afterwards that one measured descent probably counts from a trap at the step's brink. Counted so, r²SCAN+rVV10's median error falls to 0.10 eV (85%), which still misses. Real steps have kinks, at which descent can be easier."], "members": [{"member": "a B step (with a triangular microfacet) of Ni(111)", "RPBE": 0.199, "r²SCAN+rVV10": 0.166}, {"member": "a close-packed step of Ni(100)", "RPBE": 0.241, "r²SCAN+rVV10": 0.222}, {"member": "an A step (with a square microfacet) of Ni(111)", "RPBE": 0.356, "r²SCAN+rVV10": 0.332}], "agreement": {"margin": 0.02, "r²SCAN+rVV10 against RPBE": {"on_each_member's_sign": {"agree": 3, "disagree": 0}, "on_each_pair's_order": {"agree": 3, "disagree": 0}, "mean_difference": -0.0253, "mean_absolute_difference_as_percent_of_the_mean_size": 9.5, "mean_absolute_difference_in_changes_between_members_as_percent_of_their_mean_size": 8.9}}}, {"quantity": "energy at the step's foot, from the terrace, in eV", "methods_and_checks": ["Plane-wave PAW in the DFT code. Sites and paths were searched on a learned potential that was corrected to each member's first method, and were converged in every semilocal one, while any hybrid's values are single points. The steps lie only four to six rows apart, and wider terraces weren't tried. That, the slab's thinness and its k-mesh can each move a small value by a large part of itself. It is negative where the step's foot binds the adatom more strongly than the terrace does. It wasn't checked against measurements."], "members": [{"member": "a B step (with a triangular microfacet) of Ni(111)", "RPBE": -0.63, "r²SCAN+rVV10": -0.932}, {"member": "a close-packed step of Ni(100)", "RPBE": -0.293, "r²SCAN+rVV10": -0.376}, {"member": "an A step (with a square microfacet) of Ni(111)", "RPBE": -0.722, "r²SCAN+rVV10": -1.027}], "agreement": {"margin": 0.02, "r²SCAN+rVV10 against RPBE": {"on_each_member's_sign": {"agree": 3, "disagree": 0}, "on_each_pair's_order": {"agree": 3, "disagree": 0}, "mean_difference": -0.23, "mean_absolute_difference_as_percent_of_the_mean_size": 41.9, "mean_absolute_difference_in_changes_between_members_as_percent_of_their_mean_size": 51.7}}}, {"quantity": "adsorption energy at the step's foot, in eV", "methods_and_checks": ["Plane-wave PAW in the DFT code. Sites and paths were searched on a learned potential that was corrected to each member's first method, and were converged in every semilocal one, while any hybrid's values are single points. The steps lie only four to six rows apart, and wider terraces weren't tried. That, the slab's thinness and its k-mesh can each move a small value by a large part of itself. An adsorption energy is from the clean slab and the free atom, and is negative where the atom binds. Against 26 measured adsorption energies of metal atoms, nearly all on metals, r²SCAN+rVV10's median error is 26% (0.53 eV; always guessing the measured median gives 15%), and it binds too strongly in 21. That misses our mark of 10%."], "members": [{"member": "a B step (with a triangular microfacet) of Ni(111)", "RPBE": -3.285, "r²SCAN+rVV10": -4.584}, {"member": "a close-packed step of Ni(100)", "RPBE": -3.372, "r²SCAN+rVV10": -4.644}, {"member": "an A step (with a square microfacet) of Ni(111)", "RPBE": -3.381, "r²SCAN+rVV10": -4.738}], "agreement": {"margin": 0.02, "r²SCAN+rVV10 against RPBE": {"on_each_member's_sign": {"agree": 3, "disagree": 0}, "on_each_pair's_order": {"agree": 2, "disagree": 0, "too_close_to_tell": 1}, "mean_difference": -1.31, "mean_absolute_difference_as_percent_of_the_mean_size": 39.1, "mean_absolute_difference_in_changes_between_members_as_percent_of_their_mean_size": 88.5}}}]}